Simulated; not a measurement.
{"subject": "Segregation of W to the coincidence interface of Cu(111) with Ti-terminated TiN(111)", "series": ["Guests at the coincidence interface of Cu(111) with Ti-terminated TiN(111), in which the guest changes", "W at the interfaces of Cu (fcc), in which the other material or the faces that meet changes"], "method": "Plane-wave PAW r²SCAN, at a cutoff of 510 eV, with no spin–orbit coupling, zero-point energy or entropy. The periodic cell has 147 sites and one guest for every 0.66 nm² of the interface, 8.8 Å from its images. Its size is fixed, and its second interface, whose atoms are held, is 14.7 Å away across the Cu. The learned potential PET-MAD proposed forms at the interface from 19 starts. r²SCAN relaxed 6 of those forms, mostly the likeliest to be lowest. The perfect crystal, in a cell of 108 sites, was searched likewise. The starts had the guest both on sites and in holes, and an atom that it replaces goes to the perfect crystal. A guest beside a vacancy wasn't tried, and a large one may lie lower there. Nor was it tried on the sites of the TiN or inside that, where it may lie lower. Relaxations ran to 0.015 eV/Å, looser than the program's default, on 6 k-points with a Gaussian smearing of 0.25 eV. Each energy is a single point on 35 k-points, at a smearing of 0.15 eV, with a search for lower electronic states, extrapolated to no smearing. In those the program solves a few k-points and interpolates to the rest, which isn't its default, and the search's trials take a coarser mesh. The other cells' meshes are about as dense. The other methods are such single points on r²SCAN's lowest structures, scaled to their own volume of Cu: PBEsol (480 eV, lengths × 0.9964) and RPBE (480 eV, lengths × 1.0269). Neighbours are an element's atoms up to 1.25 times as far as its nearest. A segregation energy is a form's energy less that of the guest's lowest form in the perfect crystal, so a negative one means that the interface binds it. Whether the guest would dissolve or precipitate isn't tested.", "known_errors": "In our tests on 6 cases at interfaces, twice the area moved the lowest segregation energy by 0.04 eV on average (8% of the mean size, and at most 0.11 eV), and the change in the work of separation by 0.07 eV on average (8% of the mean size, and at most 0.18 eV). Harder searches on other potentials found a form over 0.05 eV lower, in the bulk or at the interface, in none of 20 random cases, and on the faces in 4 of 20. None of those tests had a compound wire or SiO2. ", "lab_check": "Too few measurements could be compared to pass or fail our segregation energies at interfaces. Against the only one, a loosely measured enthalpy at Al's interface with Al₂O₃, r²SCAN bound the guest too weakly, by 57% of the measured size.", "clean_interface": {"method": "r²SCAN", "surface_cells_of_wire_and_partner": [4, 3], "angle_between_their_shortest_lattice_vectors_deg": 30.0, "wire_strain_percent": 0, "partner_principal_strains_percent": [-2.4, -2.4], "wire_thickness_A": 14.7, "partner_thickness_A": 9.6, "wire_atoms_in_a_full_layer": 12, "wire_atoms_added_at_the_interface": 0, "wires_outer_layers": [{"atoms": 12, "spacing_from_the_partners_first_layer_A": 2.27}], "pairs_across_the_interface": {"Cu-N": {"shortest_A": 3.52}, "Cu-Ti": {"shortest_A": 2.5, "within_3.5_A": {"pairs_per_nm2": 54.2, "mean_A": 2.87}}}, "work_of_separation_J_m2": 3.65, "work_of_parting_one_layer_within_the_wire_J_m2": 3.0, "found_by": "learned potentials' searches over translations and the number of the wire's atoms, with the lowest forms relaxed in r²SCAN. The orientation and termination were chosen, and the interface was kept sharp."}, "in_the_perfect_crystal": [{"form": "in place of Cu", "r²SCAN": {"site_without_the_guest": {"neighbours": "12 Cu at a mean 2.53 Å", "Voronoi_volume_A3": 11.4}, "guest_to_neighbours_A": {"Cu": [2.57, 2.57, 2.57, 2.57, 2.57, 2.57, 2.57, 2.57, 2.57, 2.57, 2.57, 2.57]}, "guest_Voronoi_volume_A3": 12.0, "largest_move_of_the_host_A": 0.04, "guest_Bader_charge_e": 0.57, "guest_Hirshfeld_moment_muB": 0.0}, "PBEsol": {"guest_Hirshfeld_moment_muB": 0.0}, "RPBE": {"guest_Hirshfeld_moment_muB": 0.0}}], "at_the_interface": [{"form": "in place of Cu, 1.2 Å from the plane (the roomiest site)", "such_places_per_nm2": 13.55, "r²SCAN": {"site_without_the_guest": {"neighbours": "9 Cu at a mean 2.54 Å and 2 Ti at a mean 2.81 Å", "Voronoi_volume_A3": 12.5}, "guest_to_neighbours_A": {"Ti": [2.48], "Cu": [2.5, 2.57, 2.59, 2.59, 2.59, 2.59, 2.63, 2.63, 2.64]}, "guest_Voronoi_volume_A3": 13.1, "largest_move_of_the_host_A": 0.14, "guest_Bader_charge_e": -0.03, "guest_Hirshfeld_moment_muB": 0.0, "segregation_energy_eV": -0.94}, "PBEsol": {"guest_Hirshfeld_moment_muB": 0.0}, "RPBE": {"guest_Hirshfeld_moment_muB": 0.0}}, {"form": "in place of Cu, 1.1 Å from the plane", "such_places_per_nm2": 4.52, "r²SCAN": {"site_without_the_guest": {"neighbours": "9 Cu at a mean 2.55 Å and 3 Ti at a mean 2.75 Å", "Voronoi_volume_A3": 12.3}, "guest_to_neighbours_A": {"Cu": [2.49, 2.49, 2.49, 2.65, 2.65, 2.65, 2.67, 2.67, 2.67], "Ti": [2.72, 2.74, 2.74]}, "guest_Voronoi_volume_A3": 12.8, "largest_move_of_the_host_A": 0.11, "guest_Bader_charge_e": -0.27, "guest_Hirshfeld_moment_muB": 0.0, "segregation_energy_eV": -0.71}}, {"form": "in place of Cu, 3.2 Å from the plane (the tightest site)", "such_places_per_nm2": 4.52, "r²SCAN": {"site_without_the_guest": {"neighbours": "12 Cu at a mean 2.53 Å", "Voronoi_volume_A3": 11.4}, "guest_to_neighbours_A": {"Cu": [2.55, 2.55, 2.55, 2.57, 2.57, 2.57, 2.57, 2.58, 2.58, 2.58, 2.59, 2.59]}, "guest_Voronoi_volume_A3": 12.0, "largest_move_of_the_host_A": 0.07, "guest_Bader_charge_e": 0.57, "guest_Hirshfeld_moment_muB": 0.0, "segregation_energy_eV": -0.23}}, {"form": "in place of Cu, 3.2 Å from the plane", "such_places_per_nm2": 13.55, "r²SCAN": {"site_without_the_guest": {"neighbours": "12 Cu at a mean 2.54 Å", "Voronoi_volume_A3": 11.5}, "guest_to_neighbours_A": {"Cu": [2.55, 2.55, 2.56, 2.56, 2.56, 2.57, 2.57, 2.58, 2.58, 2.59, 2.6, 2.61]}, "guest_Voronoi_volume_A3": 12.0, "largest_move_of_the_host_A": 0.19, "guest_Bader_charge_e": 0.57, "guest_Hirshfeld_moment_muB": 0.0, "segregation_energy_eV": -0.07}}, {"form": "near a site of Cu, whose atom it has pushed into a hole, 1.1 Å from the plane", "such_places_per_nm2": 13.55, "r²SCAN": {"site_without_the_guest": {"neighbours": "9 Cu at a mean 2.54 Å and 2 Ti at a mean 2.81 Å", "Voronoi_volume_A3": 12.5}, "guest_off_that_site_A": 0.96, "guest_to_neighbours_A": {"Cu": [2.41, 2.42, 2.44, 2.48, 2.5, 2.58, 2.67, 2.74, 2.92], "Ti": [2.61, 2.78]}, "guest_Voronoi_volume_A3": 12.6, "largest_move_of_the_host_but_for_the_pushed_atom_A": 0.92, "guest_Bader_charge_e": -0.03, "guest_Hirshfeld_moment_muB": 0.0, "segregation_energy_eV": 0.58}}, {"form": "near a site of Cu, whose atom it has pushed into a hole, 1.1 Å from the plane", "such_places_per_nm2": 13.55, "r²SCAN": {"site_without_the_guest": {"neighbours": "9 Cu at a mean 2.54 Å and 2 Ti at a mean 2.81 Å", "Voronoi_volume_A3": 12.5}, "guest_off_that_site_A": 0.91, "guest_to_neighbours_A": {"Cu": [2.43, 2.45, 2.45, 2.47, 2.48, 2.52, 2.7, 2.74], "Ti": [2.65, 2.71, 3.24]}, "guest_Voronoi_volume_A3": 12.7, "largest_move_of_the_host_but_for_the_pushed_atom_A": 0.99, "guest_Bader_charge_e": -0.04, "guest_Hirshfeld_moment_muB": 0.0, "segregation_energy_eV": 0.58}}], "lowest_form": {"segregation_energy_eV": {"r²SCAN": -0.94, "PBEsol": -0.83, "RPBE": -0.87}, "agreement": "The methods agree on the sign. In r²SCAN, PBEsol and RPBE the interface binds the guest. They span 0.11 eV, or 12% of the largest."}, "cohesion": {"method": "The cell is parted between its two materials by 13 Å of vacuum, with a dipole correction, and relaxed. The change in the work of separation is the guest's energy on the faces less that in its lowest form at the interface (Rice and Wang's measure), so a positive one strengthens it and a negative one embrittles it. This is ideal brittle parting, with no plasticity, and it matters only as far as the guest gathers there. r²SCAN relaxed 4 of the potential's forms on the faces. The two materials stay joined at the cell's second interface.", "lab_check": "This sort missed its lab check, of the sign of a guest's effect on adhesion. With the guest in the lowest form that counted on either face, r²SCAN (in some cases r²SCAN+rVV10) had the right sign in 12 of 13 cases where it lowers a measured adhesion, and in 6 of 11 where it raises one (3 of 11 before we found values on oxides' faces unsound, and stopped counting them). With the guest kept on the wire's face those were 9 of 13 and 9 of 11. Most of the measurements are loose, and a bare face can be far more reactive than a real one.", "doubts": ["Some of these results are doubtful; see the notes after them."], "with_the_guest_on_the_face_of_the_wire": {"form": "in place of Cu, 1.9 Å beneath the outermost plane of the face of Cu", "r²SCAN": {"site_without_the_guest": {"neighbours": "12 Cu at a mean 2.52 Å", "Voronoi_volume_A3": 11.3}, "guest_to_neighbours_A": {"Cu": [2.53, 2.53, 2.53, 2.56, 2.57, 2.57, 2.57, 2.57, 2.57, 2.62, 2.62, 2.63]}, "guest_Voronoi_volume_A3": 12.0, "largest_move_of_the_host_A": 0.14, "guest_Bader_charge_e": 0.61, "guest_Hirshfeld_moment_muB": 0.0, "change_in_work_function_eV": -0.01, "segregation_energy_eV": 0.04}, "PBEsol": {"guest_Hirshfeld_moment_muB": 0.0}, "RPBE": {"guest_Hirshfeld_moment_muB": 0.0}, "change_in_work_of_separation_eV_per_guest": {"r²SCAN": 0.98, "PBEsol": 0.87, "RPBE": 0.91}, "at_this_coverage": {"r²SCAN": {"J_m2": 0.24, "percent_of_the_clean_work": 6.5}}, "agreement": "The methods agree on the sign. In r²SCAN, PBEsol and RPBE it raises the work of separation of the interface. They span 0.11 eV, or 11% of the largest."}, "with_the_guest_on_the_face_of_the_other_material": {"form": "added, 1.9 Å beyond the outermost plane of the face of TiN", "r²SCAN": {"guest_to_neighbours_A": {"Ti": [2.46, 2.47, 2.6]}, "largest_move_of_the_host_A": 0.07, "guest_Bader_charge_e": -1.02, "guest_Hirshfeld_moment_muB": 1.26, "change_in_work_function_eV": -0.48, "segregation_energy_eV": 0.69}, "PBEsol": {"guest_Hirshfeld_moment_muB": 0.81}, "RPBE": {"guest_Hirshfeld_moment_muB": 1.13}, "change_in_work_of_separation_eV_per_guest": {"r²SCAN": 1.63, "PBEsol": 1.8, "RPBE": 1.52}, "at_this_coverage": {"r²SCAN": {"J_m2": 0.39, "percent_of_the_clean_work": 10.8}}, "agreement": "The methods agree on the sign. In r²SCAN, PBEsol and RPBE it raises the work of this parting, which isn't the easiest. They span 0.28 eV, or 16% of the largest."}, "notes_on_the_results": {"doubts": ["In r²SCAN, PBEsol and RPBE, on the faces, the cell without the guest is magnetic, and the guest can change its moments.", "The clean Cu parts more easily within itself, so this isn't where the joint would break, and its own atoms may also gain by staying on the other face."]}}, "structure": {"about": "The lowest form at the interface, relaxed in r²SCAN, in Å, from the guest outwards. The interface is normal to z.", "cell": [[7.585, 4.379, 0.0], [-7.585, 4.379, 0.0], [0.0, 0.0, 24.258]], "atoms": "W 0.00 0.00 0.00; Ti -0.89 -0.02 2.31; Cu 2.50 0.01 0.03; Cu 1.20 0.75 -2.14; Cu 1.10 -2.34 -0.06; Cu 1.14 2.32 -0.05; Cu -1.46 -2.14 -0.06; Cu -1.49 2.12 -0.05; Cu -0.11 -1.50 -2.15; Cu -2.63 -0.01 0.06; Cu -1.37 0.71 -2.14; Ti 1.65 1.39 2.23; Ti 1.65 -1.43 2.22; Cu 2.39 -1.46 -2.11; N 0.81 -0.02 3.46; Cu -0.13 2.90 -2.11; Cu -2.65 -1.45 -2.12; Ti -0.84 2.91 2.24; Ti -0.84 -2.95 2.24; N -1.71 1.47 3.42; N -1.71 -1.51 3.42; Cu 3.60 -2.10 -0.03; Cu 3.63 2.10 -0.05; Ti -3.38 1.42 2.25; Ti -3.38 -1.46 2.25; Cu 3.72 0.70 -2.13; Cu 2.44 2.91 -2.14; Cu 1.18 -0.74 -4.19; Cu -0.08 1.44 -4.19; Cu -1.35 -0.74 -4.19; Cu -3.87 0.75 -2.12; N 0.83 2.89 3.40; N 0.83 -2.93 3.39; Ti 4.16 -0.02 2.24; Ti -0.03 1.46 4.64; Ti -0.03 -1.49 4.64; N 3.35 1.44 3.40; N 3.35 -1.48 3.40; Cu -5.02 -0.01 -0.06; Cu 5.07 -0.01 -0.07; Cu 2.46 1.45 -4.20; Cu -0.08 -2.94 -4.20; Cu -2.62 1.45 -4.20; Ti 2.51 -0.02 4.63; Ti -2.56 -0.02 4.64; N -4.25 -0.02 3.40; Cu 4.94 -1.47 -2.13; Cu 3.70 -0.75 -4.19; Cu 2.44 -2.93 -4.17; Cu 1.17 3.63 -4.19; Cu -3.88 -0.73 -4.19; N -0.87 -0.02 5.90; Ti 2.50 2.90 4.62; Ti 2.50 -2.93 4.61; Cu -0.07 -0.01 -6.25; N 1.66 1.44 5.90; N 1.66 -1.48 5.90; Ti -5.95 -0.02 2.24; Ti -0.02 4.36 4.62; N -0.87 2.91 5.90; Cu 6.25 0.73 -2.13; N -0.87 -2.94 5.90; Cu 4.98 1.45 -4.18; Cu 2.46 -0.01 -6.25; Cu 1.19 2.17 -6.25; Cu 1.19 -2.20 -6.25; Cu -1.34 2.18 -6.25; Cu -1.34 -2.20 -6.25; Cu -2.60 -0.01 -6.25; N 5.87 -0.02 3.39; Cu -6.41 0.67 -2.13; N -3.40 1.44 5.90; N -3.40 -1.48 5.90; Ti 5.03 1.44 4.62; Ti 5.03 -1.47 4.62; Ti 0.81 -0.02 7.17; N 4.18 -0.02 5.90; Cu 7.48 -0.02 0.04; Ti -1.71 1.45 7.17; Ti -1.72 -1.48 7.17; Cu 6.23 -0.74 -4.18; Cu 3.72 2.18 -6.25; Cu 3.71 -2.20 -6.25; Ti 0.81 2.90 7.17; Ti 0.81 -2.93 7.17; Cu 4.98 -0.01 -6.24; Ti 3.34 1.45 7.17; Ti 3.34 -1.48 7.17; Cu -5.13 -0.01 -6.24; Ti -4.25 -0.02 7.17; N -5.93 -0.02 5.89; Cu 1.20 0.71 -8.31; Cu -0.06 -1.48 -8.31; Cu -1.33 0.72 -8.31; N -0.03 1.44 8.40; N -0.03 -1.48 8.40; N 2.50 -0.02 8.36; N -2.56 -0.02 8.36; Cu 2.47 -1.47 -8.31; Cu -0.05 2.90 -8.31; Cu -2.58 -1.47 -8.31; Cu 3.73 0.72 -8.31; Cu 2.47 2.90 -8.31; Cu 1.20 -3.66 -8.31; Cu -3.86 0.71 -8.30; N 2.50 2.90 8.40; N 2.50 -2.94 8.40; Ti 5.86 -0.02 7.16; Ti -0.91 -0.02 9.55; Cu 7.51 -0.02 -6.25; Ti 1.67 1.42 9.55; Ti 1.67 -1.45 9.55; Cu 5.00 -1.48 -8.31; N 5.02 1.44 8.40; N 5.02 -1.48 8.40; Ti -0.86 2.93 9.55; Ti -0.86 -2.96 9.55; Ti -3.39 1.42 9.55; Ti -3.39 -1.45 9.55; Ti 4.15 -0.02 9.55; Cu 6.25 0.71 -8.31; Cu -0.05 1.44 -10.36; Cu 1.24 -0.77 -10.37; Cu -1.30 -0.72 -10.37; Cu 2.45 1.44 -10.37; Cu -0.08 -2.94 -10.37; Cu -2.61 1.44 -10.37; Cu 3.75 -0.72 -10.37; Cu 2.48 -2.93 -10.36; Cu -1.29 3.61 -10.37; Cu 1.22 3.67 -10.37; Cu -3.82 -0.77 -10.37; Ti -5.96 -0.02 9.55; N 7.55 -0.02 8.36; Cu 5.01 1.44 -10.36; Cu 0.10 -0.01 11.83; Cu 2.50 -0.02 11.75; Cu -2.56 -0.02 11.75; Cu -1.36 2.05 11.83; Cu -1.37 -2.09 11.83; Cu 1.16 2.29 11.83; Cu 1.17 -2.32 11.83; Cu 3.69 2.05 11.83; Cu 3.69 -2.09 11.83; Cu -4.95 -0.01 11.83; Cu 5.16 -0.01 11.83; Cu 7.55 -0.02 11.75"}, "run_times": ["relaxations with the learned potential PET-MAD, which propose the guest's sites, 3 runs (108 to 147 atoms): 102 to 289 s each on 16 vCPUs (AMD EPYC, Intel Xeon).", "r²SCAN relaxation, 8 runs (108 to 147 atoms): 95 to 2,193 s each on 8 vCPUs (AMD EPYC, AMD EPYC 9755, Intel Xeon).", "r²SCAN single point, with a search for lower electronic states, in the DFT code, 3 runs (108 to 147 atoms): 36 to 212 s each on one H200.", "r²SCAN single point, with a search for lower electronic states, in the DFT code (108 atoms): 615 s on 16 vCPUs (Intel Xeon).", "PBEsol stresses of the perfect crystal, for its lattice, in the DFT code (1 atoms): 4 s on 16 vCPUs (AMD EPYC).", "PBEsol single point, with a search for lower electronic states, in the DFT code (108 atoms): 392 s on 16 vCPUs (Intel Xeon).", "PBEsol single point, with a search for lower electronic states, in the DFT code, 3 runs (108 to 147 atoms): 22 to 71 s each on one H200.", "RPBE stresses of the perfect crystal, for its lattice, in the DFT code (1 atoms): 5 s on 16 vCPUs (AMD EPYC).", "RPBE single point, with a search for lower electronic states, in the DFT code (108 atoms): 699 s on 16 vCPUs (Intel Xeon).", "RPBE single point, with a search for lower electronic states, in the DFT code, 5 runs (108 to 148 atoms): 30 to 75 s each on one H100.", "r²SCAN relaxation, 6 runs (147 to 148 atoms): 723 to 2,234 s each on 16 vCPUs (AMD EPYC 9755, Intel Xeon).", "r²SCAN single point, with a search for lower electronic states, in the DFT code, 10 runs (147 to 148 atoms): 38 to 256 s each on one H100.", "PBEsol single point, with a search for lower electronic states, in the DFT code, 4 runs (147 to 148 atoms): 30 to 84 s each on one H100.", "RPBE single point, with a search for lower electronic states, in the DFT code, 2 runs (147 atoms): 28 to 65 s each on one H200.", "r²SCAN relaxation, 7 runs (147 to 148 atoms): 27 to 84 s each on one H100.", "r²SCAN relaxation, in which at least one calculation stopped for want of memory, 4 runs: 871 to 1,694 s each on 16 vCPUs (AMD EPYC, Intel Xeon)."]}